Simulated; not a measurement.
{"formula": "Na4InRh3O8", "space_group": "R-3m", "property": "effective masses", "method": {"name": "r²SCAN without spin–orbit coupling or phonons, as the bare bands' conductivity masses, averaged over each edge's carriers at 300 K", "program": "The DFT code and BoltzTraP2 26.3.1"}, "notes": ["A carrier's mass is the harmonic mean over directions.", "The distance to the next band is the least at one k-point, among the states within 0.1 eV of the edge.", "The calculated cell is nearly 4 copies of a smaller one. That folds the bands, so the next band can be the same one, brought from another wavevector.", "The remaining notes are on the crystal's structure and ground state.", "The gap of an oxide of Zn, Cd, In or tetravalent Sn in r²SCAN is often half the real one."], "caution": "Some of these results are doubtful; see the notes after them.", "values": {"electron_mass_mₑ": 1.0, "electron_masses_by_direction_mₑ": {"in the ab plane": 0.95, "along c": 1.1}, "electron_density_of_states_mass_mₑ": 2.0, "effective_density_of_conduction_states_at_300_K_per_cm3": 7.2e+19, "distance_to_the_next_conduction_band_eV": 0.19, "hole_mass_mₑ": 3.4, "hole_masses_by_direction_mₑ": {"in the ab plane": 2.7, "along c": 6.8}, "hole_density_of_states_mass_mₑ": 6.6, "effective_density_of_valence_states_at_300_K_per_cm3": 4.3e+20, "distance_to_the_next_valence_band_eV": 0.13}, "structure": {"cell": {"a": 6.278, "c": 15.659}, "sites": [["Na", "3a", 0, 0, 0], ["Na", "9e", 0.5, 0, 0], ["In", "3b", 0, 0, 0.5], ["Rh", "9d", 0.5, 0, 0.5], ["O", "6c", 0, 0, 0.2319], ["O", "18h", 0.1608, 0.8392, 0.0972]], "relaxed_in": "r²SCAN", "starting_structure": "a calculated one from the Alexandria database"}, "ground_state": {"method": "r²SCAN", "program": "dft", "energy_above_hull_meV_per_atom": 15, "magnetic_order": "none"}, "notes_on_the_results": {"notes": ["The gap of these bands, 1.69 eV, is well under HSE06's with spin–orbit coupling, 3.19, but HSE06 can overstate the gaps of such compounds, so either may be the nearer."], "on_the_method": {"known_error": "We have no test on bands as narrow as its holes', whose masses depend strongly on the functional, and whose real carriers often hop as small polarons."}}, "run_times": {"this_property": ["r²SCAN single point with band energies (16 atoms, 4×4×4 k-mesh, bands at 44 k-points): 12 s on 4 vCPUs (Intel Xeon).", "r²SCAN single point with band energies, 4 runs (16 atoms, 4×4×4 k-mesh): from 4 s (bands at 162 k-points) to 14 s (bands at 218 k-points) on 16 vCPUs, summing to 33 s.", "BoltzTraP2, band interpolation and Boltzmann transport (16 atoms, 6 bands, 400 irreducible k-points): 6 s on 4 vCPUs (Intel Xeon).", "Together these used 10 vCPU-minutes."]}}